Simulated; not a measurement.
{"title": "A matched pair for the selective deposition of Si₃N₄: SiH₂I₂, with aniline as the inhibitor, on W(110) and on Si₃N₄", "precursor": "SiH₂I₂ [diiodosilane]", "inhibitor": "aniline", "co-reactant": "NH₃ [ammonia]", "series": ["Selective deposition: each precursor, after aniline, on two surfaces. The first is bare W(110), and the second is amorphous Si₃N₄ with 4.3 NH₂ and 4.3 NH per nm²"], "method": "Plane-wave PAW DFT, on periodic slabs. Learned potentials quenched any glass and proposed the poses and paths, and r²SCAN+rVV10 refined the lowest, so it gives the structures, bond lengths and charges. The other functionals' energies are single points on those structures, with hybrids only where the slab has a gap. A lower pose or path may exist, and only a few sorts of first reaction were searched. On a layer those were up to three sorts at what is left of the surface, and one attack on the inhibitor.", "known_errors": "Such calculations failed our test of whether they predict a measured selectivity. A kinetic rule, which we fixed beforehand, turned their energies into a call of growth on one surface, on the other, or with no selectivity. It was right for 22 of 50 published cases (44%), where always saying “no selectivity” is right for 25. Of the 25 selective cases it got 6 and had 3 backwards, and it called 9 of the other 25 selective. Where all the functionals agreed it was right for 19 of 38. On 24 further cases it got 11, as does that same guess. This tests the slabs, the energies and that rule together, and says nothing of any one energy's accuracy. The simpler comparisons of rates that are given here weren't tested themselves, and neither they nor the methods' agreement should be read as a forecast of whether or where a film grows. Each surface is one small, ideal patch, which is taken to stay as it is. A rate is that of the most reactive site that was found, however scarce, so a face with few such sites can seem as reactive as one with many. Steps, grain boundaries, dirt, later reactions, the precursor's decomposition in the gas and the growth of nuclei are left out, so a ratio of first steps' rates isn't a film's selectivity. This method's transition states missed our check against measurements: r²SCAN+rVV10 put 18 of 19, mostly of small molecules on silicon and metals, lower against the gas than experiments do, and was off by 0.38 eV on average (76% of their mean size, or 3.7 decades in a rate at 250 °C), and rev-vdW-DF2 by 0.30 eV (59%). A second check judged r²SCAN+rVV10's mean errors by pass marks that we fixed beforehand. Its measurements are mostly of small molecules, and its desorptions mostly of weakly bound ones, near 200 K. The 55 free-energy barriers to desorption from metals were 22% off, mostly too high, which passes, but is no better than guessing one value for all (rev-vdW-DF2 was 30% off, mostly too low, and misses). Without Au and Ag r²SCAN+rVV10's error is 32%, which would miss. The 31 on bare oxides and graphite were 18% off, which passes (rev-vdW-DF2 was 29% off, and misses). The 20 prefactors of desorption were 1.5 decades off, mostly too high, which only just passes, but is no better than guessing one value for all. The 16 free-energy barriers to a first reaction on metals were 26% off, mostly too low, which misses (rev-vdW-DF2 was 26% off, mostly too low, and misses). The 14 free-energy barriers to a layer's decomposition on metals were 51% off, mostly too high, which misses, and is no better than guessing one value for all (rev-vdW-DF2 was 50% off, and misses). The worst was four times too high, in a perfect layer that left its fragments no free site, and 3 more layers gave no value. The 10 chances that a precursor reacts at a collision were 4.2 decades off, too high in 8, which misses, and is no better than guessing one value for all (rev-vdW-DF2 was 4.0 decades off, too high in 8, and misses). About half of those references are our estimates from the dose that saturates a face, whereas the calculation is for its best site. The 12 chances that H₂ or CH₄ reacts at a collision with a metal were 1.6 decades off, too high in 12, which passes (rev-vdW-DF2 was 1.0 decades off, too high in 10, and passes). The 43 full layers' densities were 27% off, which misses. On metals the outcome was right for 42 of 43 molecules that react on heating, and 18 of 27 that leave whole, which misses. Another 5 of its slowest cases hadn't ended. No rate was checked for a precursor of Mo, Ru or Hf, on a native oxide, or for any precursor on a layer. The Si₃N₄ slab isn't in its lowest form. The values here count from the slab as it was prepared, unless they say otherwise.", "definitions": "Energies are electronic ones, in eV, with no zero-point term. A binding energy, a top and a reaction energy count from the surface and the molecule apart, and are negative where they lie lower. A reaction's top is its highest saddle, or what stands in for one, and its products may lie higher still. Its barrier is that top above the whole molecule's bound state, as it's given. No barrier was searched between that state and the gas or a path's start, so the desorption barrier is taken as the binding's size. A reaction's values are those of the site where its path was followed, and its product may lie lower at another. A table of the fastest reaction's rates takes each method's own fastest at each temperature. But on a layer each reaction's way in from the gas was followed too, and gives the top where it's the harder step. A layer's loss counts from the intact layer, with any co-reactant apart. It's that of one of the better-held molecules, so a weaker one may go sooner, and the last ones later. A method that has no value for it is given r²SCAN+rVV10's in the fates. Those and the uptakes are a freshly dosed layer's, before any co-reactant. A star marks what is bound to the surface, and ·H a molecule or ligand that has taken up a hydrogen.", "rates": {"about": "Rates are by transition-state theory, from each named method's energies on r²SCAN+rVV10's structures, with a value for each temperature. The spread is the range of the methods' logarithms. rev-vdW-DF2 and optB88-vdW are close kin, so their agreement shows little. Gases are ideal, with their translation, rigid rotation, symmetry number and spin. Calculated vibrations are r²SCAN+rVV10's harmonic ones, of the whole molecule and of the surface's light atoms that it engages. A small imaginary one counts as real, and any under 50 cm⁻¹ is raised to that. Vibrations from the clean face are r²SCAN+rVV10's harmonic ones for the same sort of state without the inhibitor, so they leave out any entropy that crowding takes. Estimated vibrations come from a rule of ours, which turns a gas's rigid motions into soft vibrations and is fitted to calculated ones, so their prefactors are only typical ones. On 919 calculated states, most of them outside that fit, it misses the free energy's thermal part by 12% on average (about 13-fold in a rate at 280 °C), and by far more with bulky ligands, so it's shifted to match a like calculated state where there is one. Every site is taken to cover 0.2 nm², to match the calculated one, to ignore its neighbours and to trap each molecule that strikes it while it's empty. Desorption follows from that by detailed balance. “At once” marks a constant over kT/h, about 10¹³ s⁻¹, where this theory fails and no spread is given. A reaction's rate is how fast an unreacted site is converted for good, if that were its only reaction. A product can fall back until its by-product leaves, or until a further step uses it up, which is assumed to take a second. Only the time that a site spends unreacted is counted, so a rate can exceed that step's. A reaction with no barrier, whose product lies below the bound molecule, is taken straight from the gas, with no wait as that molecule, so its rate is an upper limit. A layer's group that leaves as a molecule counts as lost only once it's in the gas. An H atom that splits off an arriving molecule on a metal is assumed not to return. The rate includes the wait for a molecule, so it can't exceed the collisions, and methods that all reach that limit may still differ on the barrier. Tunnelling, other conformers and a weakly bound molecule's free gliding are left out, so the spread isn't the whole error. These are single steps on an ideal face, and not rates of growth.", "celsius": [250, 400, 550], "pressures_Pa": {"precursor": 10, "inhibitor": 100, "co-reactant": 100}}, "surfaces": {"W(110)": {"is": "bare W(110)", "work_function_eV": {"r²SCAN+rVV10": 4.99}}, "Si₃N₄": {"is": "amorphous Si₃N₄ with 4.3 NH₂ and 4.3 NH per nm²", "note": "This is one patch of 1.2 nm² of one glass, whose sites differ from each other and from other patches'. Its top has tetrahedra that share an edge, which may be unusually reactive.", "slab's_band_edges_from_the_vacuum_eV": {"r²SCAN+rVV10": {"highest_filled": -4.53, "lowest_empty": -0.76}, "HSE06-D3(BJ)": {"highest_filled": -5.15, "lowest_empty": -0.75}}}}, "precursor_on_the_clean_surfaces": {"W(110)": {"cell": "1.13 nm², 64 atoms before the gas, 3×3 k-points and 510 eV", "doubts": ["Some of these results are doubtful; see the notes after them."], "whole_molecule": {"held_by": "4 bonds between its Si and the face's W, 2 bonds between its H and the face's W and 2 bonds between its I and the face's W", "shortest_distances_Å": {"its Si to the face's W": 2.47, "its H to the face's W": 1.85, "its I to the face's W": 2.98}, "its_most_stretched_bond": "Si–H, by 15%", "bader_charge_of_the_bound_molecule_e": -0.83, "binding_energy_eV": {"r²SCAN+rVV10": -3.79, "rev-vdW-DF2": -3.33, "optB88-vdW": -3.11, "spread": "0.68 eV (18%)"}, "vibrations": "calculated", "desorption": {"log10_prefactor_per_second_at_400_C": 17.3, "log10_rate_constant_per_second": {"r²SCAN+rVV10": [-18.5, -10.5, -5.5], "rev-vdW-DF2": [-14.1, -7.1, -2.7], "optB88-vdW": [-12.0, -5.4, -1.3], "spread": [6.5, 5.1, 4.2]}}}, "fastest_reaction_by_r²SCAN+rVV10_at_400_C": {"equation": "SiH₂I₂ → SiHI* + H* + I*, in which further bonds part too", "doubts": ["Some of these results are doubtful; see the notes after them."], "sort": "scission of its Si–I bond", "bader_charge_of_the_gas's_atoms_at_its_end_e": -1.44, "reaction_energy_eV": {"r²SCAN+rVV10": -5.45, "rev-vdW-DF2": -4.8, "optB88-vdW": -4.55, "spread": "0.90 eV (17%)"}, "vibrations": "calculated", "notes_on_the_results": {"doubts": ["No barrier was found on the path to its product, so its rate is an upper limit.", "Bonds other than its own changed too, and the energies include that."]}}, "log10_rate_of_the_fastest_reaction_per_site_per_second": {"r²SCAN+rVV10": [4.1, 4.1, 4.0], "rev-vdW-DF2": [4.1, 4.1, 4.0], "optB88-vdW": [4.1, 4.1, 4.0], "spread": [0.0, 0.0, 0.0]}, "notes_on_the_results": {"doubts": ["The search for poses also met a reacted state (SiH₂I₂ → SiH* + H* + I* + I*) at about -6.7 eV in r²SCAN+rVV10, below the bound molecule and every product on the surface that is given. No path to it is given, so the molecule may be held more firmly than these values and rates suggest."]}}, "Si₃N₄": {"cell": "1.16 nm², 105 atoms before the gas, 1×1 k-points and 510 eV", "doubts": ["Some of these results are doubtful; see the notes after them."], "whole_molecule": {"held_by": "1 bond between its Si and the face's N and 1 hydrogen bond between its I and the face's H", "shortest_distances_Å": {"its Si to the face's N": 1.88, "its I to the face's H": 2.7}, "its_most_stretched_bond": "Si–I, by 21%", "bader_charge_of_the_bound_molecule_e": -0.01, "binding_energy_eV": {"r²SCAN+rVV10": -1.04, "rev-vdW-DF2": -0.92, "optB88-vdW": -1.05, "HSE06-D3(BJ)": -1.35, "ωB97M-V": -1.14, "spread": "0.43 eV (41%)"}, "vibrations": "calculated", "desorption": {"log10_prefactor_per_second_at_400_C": 17.5, "log10_rate_constant_per_second": {"r²SCAN+rVV10": [9.0, 10.9, 12.1], "rev-vdW-DF2": [10.1, 11.8, 12.8], "optB88-vdW": [8.9, 10.8, 12.0], "HSE06-D3(BJ)": [6.0, 8.6, 10.2], "ωB97M-V": [8.1, 10.2, 11.5], "spread": [4.1, 3.2, 2.6]}}}, "fastest_reaction_by_r²SCAN+rVV10_at_400_C": {"equation": "N–H* + SiH₂I₂ → N–SiH₂I* + HI", "sort": "exchange of its I with the face's N–H", "lengths_at_its_top_Å": {"N–H, parting": 1.03, "Si–I, parting": 2.7, "Si–N, forming": 1.93}, "barrier_eV": {"r²SCAN+rVV10": 0.44, "rev-vdW-DF2": 0.4, "optB88-vdW": 0.4, "HSE06-D3(BJ)": 0.44, "ωB97M-V": 0.51, "spread": "0.11 eV (25%)"}, "top_eV": {"r²SCAN+rVV10": -0.6, "rev-vdW-DF2": -0.53, "optB88-vdW": -0.66, "HSE06-D3(BJ)": -0.91, "ωB97M-V": -0.63, "spread": "0.38 eV (63%)"}, "reaction_energy_with_the_by_product_in_the_gas_eV": {"r²SCAN+rVV10": -0.27, "rev-vdW-DF2": -0.25, "optB88-vdW": -0.37, "HSE06-D3(BJ)": -0.43, "ωB97M-V": -0.4, "spread": "0.18 eV (67%)"}, "desorption_barrier_of_the_by_product_eV": {"r²SCAN+rVV10": 1.24, "rev-vdW-DF2": 1.13, "optB88-vdW": 1.15, "HSE06-D3(BJ)": 1.42, "ωB97M-V": 1.12, "spread": "0.30 eV (24%)"}, "vibrations": "calculated", "log10_prefactor_per_second_at_400_C": 11.6, "notes_on_the_results": {"doubts": ["At its path's end the HI has given its proton to another atom, so its desorption energy includes its forming again."]}}, "log10_rate_of_the_fastest_reaction_per_site_per_second": {"r²SCAN+rVV10": [2.6, 1.5, 0.9], "rev-vdW-DF2": [1.9, 1.0, 0.5], "optB88-vdW": [3.1, 2.0, 1.3], "HSE06-D3(BJ)": [4.1, 3.7, 2.8], "ωB97M-V": [2.9, 1.8, 1.1], "spread": [2.2, 2.7, 2.3]}, "other_reactions": [{"equation": "SiH₂I₂ → SiH₂I* + I*", "r²SCAN+rVV10": {"top_eV": -0.12, "reaction_energy_eV": -1.03}, "notes_on_the_results": {"doubts": ["At 400 °C its product mostly falls back."]}}], "notes_on_the_results": {"doubts": ["The bound molecule has a bond far longer than in the gas (Si–I, by 21%), so it's only loosely called whole."]}}}, "inhibitor_on_the_clean_surfaces": {"W(110)": {"cell": "1.13 nm², 64 atoms before the gas, 3×3 k-points and 510 eV", "whole_molecule": {"held_by": "10 bonds between its C and the face's W and 1 bond between its N and the face's W", "shortest_distances_Å": {"its C to the face's W": 2.19, "its N to the face's W": 2.28}, "its_most_stretched_bond": "C–C, by 6%", "bader_charge_of_the_bound_molecule_e": -1.12, "binding_energy_eV": {"r²SCAN+rVV10": -3.68, "rev-vdW-DF2": -3.2, "optB88-vdW": -2.91, "spread": "0.77 eV (21%)"}, "vibrations": "calculated", "desorption": {"log10_prefactor_per_second_at_400_C": 19.1, "log10_rate_constant_per_second": {"r²SCAN+rVV10": [-16.1, -8.2, -3.3], "rev-vdW-DF2": [-11.5, -4.6, -0.3], "optB88-vdW": [-8.7, -2.4, 1.5], "spread": [7.4, 5.8, 4.8]}}}, "fastest_reaction_by_r²SCAN+rVV10_at_400_C": {"equation": "aniline → NHPh* + H*, by N–H scission", "doubts": ["Some of these results are doubtful; see the notes after them."], "sort": "scission of its N–H bond", "lengths_at_its_top_Å": {"N–H, parting": 1.38}, "bader_charge_of_the_gas's_atoms_at_its_end_e": -1.82, "barrier_eV": {"r²SCAN+rVV10": 0.92, "rev-vdW-DF2": 0.89, "optB88-vdW": 0.91, "spread": "0.03 eV (3%)"}, "top_eV": {"r²SCAN+rVV10": -2.77, "rev-vdW-DF2": -2.31, "optB88-vdW": -2.0, "spread": "0.77 eV (28%)"}, "vibrations": "calculated", "log10_prefactor_per_second_at_400_C": 13.6, "notes_on_the_results": {"doubts": ["By r²SCAN+rVV10 at 400 °C its H could return within a second, so its rate holds only if that H is carried off.", "Its reaction energy is that of a lower form of the product, to which no way was calculated."]}}, "log10_rate_of_the_fastest_reaction_per_site_per_second": {"r²SCAN+rVV10": [5.3, 5.3, 5.3], "rev-vdW-DF2": [5.3, 5.3, 5.3], "optB88-vdW": [5.3, 5.3, 5.3], "spread": [0.0, 0.0, 0.0]}, "other_reactions": [{"equation": "aniline → C₆H₆N* + H*, by C–H scission", "r²SCAN+rVV10": {"top_eV": -2.75}}]}, "Si₃N₄": {"cell": "1.16 nm², 105 atoms before the gas, 1×1 k-points and 510 eV", "whole_molecule": {"held_by": "1 hydrogen bond between its H and the face's N", "shortest_distances_Å": {"its H to the face's N": 2.11}, "bader_charge_of_the_bound_molecule_e": -0.02, "binding_energy_eV": {"r²SCAN+rVV10": -0.89, "rev-vdW-DF2": -0.82, "optB88-vdW": -0.97, "HSE06-D3(BJ)": -0.98, "ωB97M-V": -0.91, "spread": "0.16 eV (18%)"}, "vibrations": "calculated", "desorption": {"log10_prefactor_per_second_at_400_C": 16.9, "log10_rate_constant_per_second": {"r²SCAN+rVV10": [9.6, 11.3, 12.3], "rev-vdW-DF2": [10.3, 11.8, 12.7], "optB88-vdW": [8.8, 10.6, 11.7], "HSE06-D3(BJ)": [8.8, 10.6, 11.7], "ωB97M-V": [9.4, 11.1, 12.2], "spread": [1.5, 1.2, 1.0]}}}, "fastest_reaction_by_r²SCAN+rVV10_at_400_C": {"equation": "NH₂* + aniline → NHPh* + NH₃", "sort": "condensation of its N–H with the face's N–H group", "lengths_at_its_top_Å": {"N–H, parting": 1.7, "H–N, forming": 1.06, "Si–N, forming": 2.51}, "barrier_eV": {"r²SCAN+rVV10": 1.85, "rev-vdW-DF2": 1.72, "optB88-vdW": 1.77, "HSE06-D3(BJ)": 1.83, "ωB97M-V": 1.95, "spread": "0.23 eV (12%)"}, "top_eV": {"r²SCAN+rVV10": 0.96, "rev-vdW-DF2": 0.9, "optB88-vdW": 0.8, "HSE06-D3(BJ)": 0.85, "ωB97M-V": 1.05, "spread": "0.25 eV (26%)"}, "reaction_energy_with_the_by_product_in_the_gas_eV": {"r²SCAN+rVV10": -0.27, "rev-vdW-DF2": -0.25, "optB88-vdW": -0.33, "HSE06-D3(BJ)": -0.35, "ωB97M-V": -0.32, "spread": "0.10 eV (37%)"}, "desorption_barrier_of_the_by_product_eV": {"r²SCAN+rVV10": 0.51, "rev-vdW-DF2": 0.48, "optB88-vdW": 0.54, "HSE06-D3(BJ)": 0.51, "ωB97M-V": 0.5, "spread": "0.06 eV (12%)"}, "vibrations": "calculated and estimated", "log10_prefactor_per_second_at_400_C": 11.5}, "log10_rate_of_the_fastest_reaction_per_site_per_second": {"r²SCAN+rVV10": [-6.9, -7.8, -6.4], "rev-vdW-DF2": [-7.6, -7.4, -6.1], "optB88-vdW": [-6.1, -6.6, -5.4], "HSE06-D3(BJ)": [-6.0, -7.0, -5.8], "ωB97M-V": [-7.6, -7.8, -7.0], "spread": [1.6, 1.2, 1.6]}, "other_reactions": [{"equation": "aniline → NHPh* + H*, by N–H scission, opening one of the face's Si–N bonds", "r²SCAN+rVV10": {"top_eV": 0.69}, "notes_on_the_results": {"doubts": ["At 400 °C its product mostly falls back."]}}]}}, "inhibitor_layers": {"W(110)": {"form": "a layer of C₆H₆N from aniline, held by N–W and C–W bonds (aniline → C₆H₆N* + ½ H₂)", "molecules_in_the_cell": 4, "molecules_per_nm2": 2.7, "height_Å": 3.5, "bonds_to_the_face": {"N–W": {"for_each_molecule": 2.0, "mean_Å": 2.21}, "C–W": {"for_each_molecule": 6.0, "mean_Å": 2.4}}, "share_of_the_face_hidden_from_above": 0.9, "widest_opening_from_above_Å": 1.9, "widest_opening_with_one_missing_Å": 4.2, "energy_of_adding_the_first_eV": {"r²SCAN+rVV10": -3.16, "rev-vdW-DF2": -2.84, "optB88-vdW": -2.62, "spread": "0.54 eV (17%)"}, "loss_by_NH₃": {"equation": "C₆H₆N* + NH₃ → aniline + NH₂*", "doubts": ["Some of these results are doubtful; see the notes after them."], "note": "In r²SCAN+rVV10 its top is crossed far faster than this, and the rate is set by the escape of what leaves.", "vibrations": "calculated", "notes_on_the_results": {"doubts": ["This is of NH₃'s binding. The face has rearranged under the bound molecule, in that 1 of its W–C bonds parted. The binding includes that, and no barrier to it was searched for.", "The layer is crowded, in that its weakest molecule gains 1.6 eV less than a lone one in r²SCAN+rVV10. Any one molecule's loss can relieve that, so a fast loss may only thin the layer."]}}}, "Si₃N₄": {"no_layer": "No layer was built, since by r²SCAN+rVV10 the whole molecule leaves within a second even at 100 °C, and no reaction that was found would leave a lasting product within an hour at 1 kPa and up to 400 °C."}}, "precursor_on_a_full_layer": {"W(110)": {"cell": "1.48 nm², with 136 atoms in the slab and its layer, 2×2 k-points and a cutoff of 510 eV", "whole_molecule": {"held_by": "no bond or hydrogen bond, going by distances", "shortest_distances_Å": {"its Si to an inhibitor's C": 3.44}, "height_of_its_Si_above_the_undisturbed_layer's_highest_heavy_atom_Å": 0.0, "bader_charge_of_the_bound_molecule_e": -0.02, "binding_energy_eV": {"r²SCAN+rVV10": -0.66, "rev-vdW-DF2": -0.59, "optB88-vdW": -0.74, "spread": "0.15 eV (23%)"}, "vibrations": "estimated", "desorption": {"log10_prefactor_per_second_at_400_C": 16.9, "log10_rate_constant_per_second": {"r²SCAN+rVV10": [11.9, 13.0, "at once"], "rev-vdW-DF2": [12.5, "at once", "at once"], "optB88-vdW": [11.1, 12.4, 13.2], "spread": [1.4, null, null]}}}, "fastest_reaction_by_r²SCAN+rVV10_at_400_C": {"doubts": ["Some of these results are doubtful; see the notes after them."], "sort": "an attack at the inhibitor's own N–H", "lengths_at_its_top_Å": {"N–H, parting": 1.17, "Si–I, parting": 3.16, "H–I, forming": 2.08, "Si–N, forming": 1.78}, "barrier_eV": "Its top lies below the bound state that is given.", "top_eV": {"r²SCAN+rVV10": -0.72, "rev-vdW-DF2": -0.51, "optB88-vdW": -0.42, "spread": "0.30 eV (42%)"}, "reaction_energy_with_the_by_product_in_the_gas_eV": {"r²SCAN+rVV10": -2.24, "rev-vdW-DF2": -2.0, "optB88-vdW": -1.85, "spread": "0.39 eV (17%)"}, "desorption_barrier_of_the_by_product_eV": {"r²SCAN+rVV10": 0.31, "rev-vdW-DF2": 0.28, "optB88-vdW": 0.35, "spread": "0.07 eV (23%)"}, "vibrations": "estimated", "notes_on_the_results": {"doubts": ["A constrained structure stands in for its transition state, so its rate is rough.", "Its top is a structure with its reacting bonds held near the proposed lengths, since DFT's own scan from there met no smooth crest (a tenth of such scans rose by over 0.2 eV and then fell).", "Other bonds changed too, or an inhibitor was pushed up, and the energies include that."]}}, "log10_rate_of_the_fastest_reaction_per_site_per_second": {"r²SCAN+rVV10": [4.1, 4.0, 3.8], "rev-vdW-DF2": [4.0, 3.4, 2.9], "optB88-vdW": [3.6, 2.8, 2.3], "spread": [0.5, 1.2, 1.5]}, "other_reactions": [{"doubts": ["Its top is a structure with the precursor's bonds to the surface held as at the start of the learned potential's path, which was the highest point on its way in.", "Some of these results are doubtful; see the notes after them."], "r²SCAN+rVV10": {"top_eV": -0.47, "reaction_energy_eV": -1.74}, "notes_on_the_results": {"doubts": ["Its top is a constrained structure, and no saddle.", "At 400 °C its product mostly falls back.", "Other bonds changed too, or an inhibitor was pushed up, and the energies include that."]}}]}}, "precursor_on_a_layer_with_one_molecule_missing": {"W(110)": {"cell": "1.48 nm², with 123 atoms in the slab and its layer, 2×2 k-points and a cutoff of 510 eV", "not_searched": ["No further reaction was searched, since in the learned potential the precursor reacts freely with the face itself."], "whole_molecule": {"held_by": "bonding of its Si to the face's W, bonding of its H to the face's W, bonding of its I to the face's W and hydrogen bonding of its I to an inhibitor's H", "shortest_distances_Å": {"its H to the face's W": 1.84, "its Si to the face's W": 2.44}, "height_of_its_Si_above_the_undisturbed_layer's_highest_heavy_atom_Å": -0.4, "bader_charge_of_the_bound_molecule_e": -1.07, "binding_energy_eV": {"r²SCAN+rVV10": -3.94, "rev-vdW-DF2": -3.53, "optB88-vdW": -3.39, "spread": "0.55 eV (14%)"}, "vibrations": "estimated", "desorption": {"log10_prefactor_per_second_at_400_C": 17.3, "log10_rate_constant_per_second": {"r²SCAN+rVV10": [-19.6, -11.4, -6.2], "rev-vdW-DF2": [-15.8, -8.4, -3.7], "optB88-vdW": [-14.3, -7.3, -2.8], "spread": [5.3, 4.1, 3.4]}}}, "fastest_reaction_by_r²SCAN+rVV10_at_400_C": {"equation": "SiH₂I₂ → SiH₂I* + I*", "doubts": ["Some of these results are doubtful; see the notes after them."], "sort": "scission of its Si–I bond", "reaction_energy_eV": {"r²SCAN+rVV10": -4.64, "rev-vdW-DF2": -4.15, "optB88-vdW": -4.0, "spread": "0.64 eV (14%)"}, "vibrations": "from the clean face and estimated", "notes_on_the_results": {"doubts": ["No barrier was found on the path to its product, so its rate is an upper limit.", "That nothing hinders its way from the gas is the learned potential's finding alone."]}}, "log10_rate_of_the_fastest_reaction_per_site_per_second": {"r²SCAN+rVV10": [4.1, 4.1, 4.0], "rev-vdW-DF2": [4.1, 4.1, 4.0], "optB88-vdW": [4.1, 4.1, 4.0], "spread": [0.0, 0.0, 0.0]}, "other_reactions": [{"equation": "SiH₂I₂ → its products* (Si–I parted)", "doubts": ["Some of these results are doubtful; see the notes after them."], "r²SCAN+rVV10": {"reaction_energy_eV": -4.64}, "notes_on_the_results": {"doubts": ["No barrier was found.", "That nothing hinders its way from the gas is the learned potential's finding alone."]}}]}}, "comparison": {"about": "These are calculated steps on ideal slabs, and no forecast of whether or where a film grows, even where the methods agree. A rule that we built on such steps called 22 of 50 published cases of selective deposition rightly (44%), where always saying “no selectivity” gets 25. What follows comes from the same states as the rates above. The precursor's uptake is how often an empty site gains it for at least a second. Where the bound molecule stays that long, every collision is assumed to count, less any that a calculated saddle before that state turns back. Otherwise it's the collisions times the chance of its likeliest reaction that leaves its central atom there. It has a range where a product can fall back or carry that atom off, or where the whole molecule, if it ignored its neighbours, would fill most sites but leaves within a second, as the further step that uses that state up takes a second or no time. Where r²SCAN+rVV10 has a by-product leave within that second, its calculated exit is the further step, and gives no range. By our own criterion the inhibitor stays where a lone molecule takes the layer's form within 100 s at 100 Pa, and then can't return to the gas within a second. A form that loses an H to a metal, or an acidic one to a bare metallic nitride's N or a metal's adsorbed O (whose hop to the metal is assumed), stays instead unless it's over 0.2 eV uphill in free energy, with that H adsorbed or gone as H₂ at 0.1 Pa, and always where we lack the H's energy. The layer is then taken to be complete, unless heat removes one of its molecules, or takes one over the top of a scission on a metal (other than a β hydrogen's), within a second, which may only thin it, and the precursor then has no rate. Nor has it where a form that wouldn't last crosses such a top, or loses one of two fragments other than H, sooner than it returns to the gas. Otherwise, where no form stays the surface is taken to be clean, though a few molecules may still break there, and where only another form does, whose layer wasn't calculated, the precursor has no rate. A layer is full by our own cut-off on what a further molecule gains, and a missing molecule's site is as it was before the inhibitor came. Further bonds, cross-links and reactions of a molecule's leftover ligands are left out, and only a few sorts of loss were searched. A form that has given off a by-product is assumed not to return, though on a hydroxylated oxide it might, by taking a neighbouring OH's proton.", "the_inhibitor's_fate": {"W(110)": {"note": "These leave out its decomposition, which has no calculated rate.", "r²SCAN+rVV10": ["stays unless it decomposes", "stays unless it decomposes", "stays unless it decomposes"], "rev-vdW-DF2": ["stays unless it decomposes", "stays unless it decomposes", "stays unless it decomposes"], "optB88-vdW": ["stays unless it decomposes", "stays unless it decomposes", "stays unless it decomposes"]}, "Si₃N₄": {"r²SCAN+rVV10": ["reacts too slowly to stay", "reacts too slowly to stay", "reacts too slowly to stay"], "rev-vdW-DF2": ["reacts too slowly to stay", "reacts too slowly to stay", "reacts too slowly to stay"], "optB88-vdW": ["reacts too slowly to stay", "reacts too slowly to stay", "reacts too slowly to stay"], "HSE06-D3(BJ)": ["reacts too slowly to stay", "reacts too slowly to stay", "reacts too slowly to stay"], "ωB97M-V": ["reacts too slowly to stay", "reacts too slowly to stay", "reacts too slowly to stay"]}}, "log10_of_the_precursor's_uptake_on_W(110)_over_that_on_Si₃N₄": {"without the inhibitor": {"r²SCAN+rVV10": [1.6, 2.5, 3.1], "rev-vdW-DF2": [2.2, 3.1, 3.5], "optB88-vdW": [1.0, 2.1, 2.7], "spread": [1.2, 1.0, 0.8]}}, "at_400_C": {"the inhibitor": "By r²SCAN+rVV10, on W(110) the inhibitor stays unless it decomposes, and on Si₃N₄ it reacts too slowly to stay. On W(110) no rate is given for the layer's loss by heat.", "without the inhibitor": "By r²SCAN+rVV10, on W(110) the precursor binds by 3.8 eV and stays, and is assumed to be taken up at every collision, which is an upper limit, as any barrier on its way in is left out. On Si₃N₄ the precursor is taken up by reacting (N–H* + SiH₂I₂ → N–SiH₂I* + HI), at about 10^2 s⁻¹. Its calculated uptake is at least tenfold faster on W(110) by all 3 methods. It's over 1 s⁻¹ on both by all 3 methods."}}, "run_times": {"about": "Measured hours of all the calculations that this pair draws on, most of which other records share. A card is a GPU.", "programs": ["dft", "dft", "PET-MAD-S 1.6.0", "simple-dftd3 1.7"], "r²SCAN+rVV10": {"core_hours": 919.2}, "rev-vdW-DF2": {"core_hours": 78.32}, "optB88-vdW": {"core_hours": 106.92}, "HSE06-D3(BJ)": {"core_hours": 17.96, "card_hours": 0.05}, "ωB97M-V": {"core_hours": 58.49, "card_hours": 0.09}, "searches, and other runs": {"core_hours": 362.5, "card_hours": 0.21}}}